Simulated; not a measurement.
{"formula": "Y2Co3Ni", "space_group": "R-3m", "property": "plasma frequency and Fermi velocity", "method": {"name": "r²SCAN", "program": "The DFT code and BoltzTraP2 26.3.1", "known_error": "In our tests on 28 metals, its plasma frequencies missed the measured ones by 13% in the median and were mostly too high, most of all in the magnets Fe and FeSn, at 1.7 and 2.6 times the measured."}, "notes": ["BoltzTraP2 interpolated the bands from 231 irreducible k-points. The sums over the Fermi surface are at 300 K, without spin–orbit coupling. The plasma frequency is Drude's, unscreened. All electrons are taken to have one mean free path λ, which isn't calculated. Correlations that make electrons heavier are left out.", "These are the figures of the magnetic order that is given, and can change much with that order.", "The remaining notes are on the crystal's structure and ground state.", "r²SCAN puts the magnetic metals Cr, Fe and Co too low in energy beside many of their compounds, so one that has been made can seem unstable, most of all where that element is among its competing phases.", "r²SCAN can give a metal moments that are too large, or that the real one lacks, and can choose the wrong order."], "structure": {"cell": {"a": 4.932, "c": 13.248}, "sites": [["Y", "6c", 0, 0, 0.3806], ["Co", "9d", 0.5, 0, 0.5], ["Ni", "3a", 0, 0, 0]], "relaxed_in": "r²SCAN", "starting_structure": "a calculated one from the Alexandria database"}, "values": {"plasma_frequency_eV": 2.86, "rms_fermi_velocity_1e5_m_per_s": 4.1, "resistivity_times_mean_free_path_1e-16_ohm_m2": 26.3, "lowest_plasma_frequency_eV": 2.52, "highest_plasma_frequency_eV": 3.01, "resistivity_times_mean_free_path_along_best_axis_1e-16_ohm_m2": 22.7, "resistivity_times_mean_free_path_along_worst_axis_1e-16_ohm_m2": 38.3, "spin_polarisation_of_current_percent": 30}, "ground_state": {"method": "r²SCAN", "program": "dft", "energy_above_hull_meV_per_atom": 33, "magnetic_order": "ferromagnetic"}, "notes_on_the_results": {"notes": ["The plasma frequency is 3.01 eV in the ab plane and 2.52 along c, with a root mean square of 2.86.", "The resistivity times λ is 22.7 × 10⁻¹⁶ Ω m² in the ab plane and 38.3 along c, with a harmonic mean of 26.3.", "The mean plasma frequency is 2.30 eV for the majority spin and 1.70 eV for the minority spin, which add in squares. In these sums the two spins have 0.11 and 0.18 states per eV and atom, with root-mean-square velocities of 5.40 and 3.07 × 10⁵ m/s. With one relaxation time, the current's spin polarisation is 30%, in favour of the majority spin."]}, "run_times": {"this_property": ["r²SCAN single point with band energies, 3 runs (6 atoms, 1,024 k-points, spin-polarised): from 11 s (bands at 94 k-points) to 16 s (bands at 320 k-points) on 16 vCPUs (AMD EPYC), summing to 40 s.", "BoltzTraP2, band interpolation and Boltzmann transport, 2 runs (6 atoms): 6 s (11 bands, 94 irreducible k-points) and 7 s (12 bands, 231 irreducible k-points) on 4 vCPUs (Intel Xeon).", "Together these used 12 vCPU-minutes."]}}